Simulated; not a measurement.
{"formula": "Ca10Pt7Si3", "space_group": "P6_3/mcm", "property": "surface energy and work function", "of": {"face": "(0 0 0 1)", "terminations": ["2 Ca, with 3 Pt at 1.35 Å beneath it as cut", "3 Pt, with 3 Ca at 0.13 Å beneath it as cut"]}, "method": {"name": "r²SCAN on a slab", "program": "dft", "known_error": "In our r²SCAN tests, work functions were 0.2 eV too low on average and up to 0.7 (37 faces of 16 crystals), and five elements' mean surface energies within 21% of measurement; compounds' are untested."}, "notes": ["The surface stress is rough: in our test on one face of a metal, it went from 0.8 to 1.9 N/m with the mesh and the thickness.", "The cut breaks 21.1 Ca–Ca (3.46 to 3.73 Å) and 18.1 Ca–Pt (2.98 to 3.12 Å) bonds per nm², for the two new faces together.", "The slab's two sides differ, so its energy and stress are their means, and any pair of numbers is in the order of the terminations.", "The slab is bare and stoichiometric. A learned potential (PET-OMat) chose its cut and starting positions, from which r²SCAN relaxed it, with its middle held. A reconstruction may have been missed, and no other thickness was tried.", "The values leave out spin–orbit coupling."], "structure": {"cell": {"a": 8.754, "c": 13.852}, "sites": [["Ca", "4c", "1/3", "2/3", 0.25], ["Ca", "4d", "1/3", "2/3", 0], ["Ca", "12k", 0.2592, 0, 0.1071], ["Pt", "2a", 0, 0, 0.25], ["Pt", "12k", 0.4078, 0, 0.5977], ["Si", "6g", 0.7145, 0, 0.25]], "relaxed_in": "r²SCAN", "starting_structure": "a measured one from the Crystallography Open Database", "slab": {"atoms": 40, "thickness_A": 13.9, "surface_cell": {"a": 8.75, "b": 8.75, "gamma": 120.0}}}, "values": {"mean_surface_energy_J_per_m2": 0.95, "work_function_eV": [2.64, 3.2], "mean_tensile_surface_stress_averaged_over_directions_N_per_m": 1.1, "outer_atoms_move_out_from_slab_middle_A": [{"Ca": 0.12}, {"Pt": -0.2}]}, "ground_state": {"method": "r²SCAN", "program": "dft", "energy_above_hull_meV_per_atom": 0, "magnetic_order": "none"}, "notes_on_the_results": {"notes": ["Another cut of this face gives 0.94 J/m²."]}, "run_times": {"this_property": ["The learned potential PET-OMat, first guess at the structure, which DFT may not use (40 atoms): 12 s on 4 vCPUs (AMD EPYC).", "The learned potential PET-OMat, screening and relaxations of candidate slabs, 4 runs: from 70 s (at most 112 atoms, 1 face) to 6.5 min (at most 168 atoms, 9 faces) on 16 vCPUs, summing to 11 min.", "r²SCAN relaxation in a fixed cell, 5 runs (cell with vacuum): from 45 s (40 atoms, 25 k-points, 4 steps) to 9.2 min (80 atoms, 15 k-points, 5 steps) on 16 vCPUs (Intel Xeon), summing to 22 min.", "r²SCAN single point, 8 runs: from 34 s (40 atoms, 49 k-points, cell with vacuum) to 6.9 min (80 atoms, 28 k-points, cell with vacuum) on 16 vCPUs (Intel Xeon), summing to 25 min.", "Together these used 16 vCPU-hours.", "These runs were for 5 cuts of its faces together."]}}